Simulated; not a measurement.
{"formula": "Sr3Au2As4", "space_group": "C2/m", "property": "plasma frequency and Fermi velocity", "method": {"name": "r²SCAN+rVV10", "program": "The DFT code and BoltzTraP2 26.3.1", "known_error": "In our tests on 28 metals, its plasma frequencies missed the measured ones by 13% in the median and were mostly too high, most of all in the magnets Fe and FeSn, at 1.7 and 2.6 times the measured."}, "caution": "Some of these results are doubtful; see the notes after them.", "structure": {"cell": {"a": 11.587, "b": 4.455, "c": 8.962, "beta": 103.46}, "sites": [["Sr", "2a", 0, 0, 0], ["Sr", "4i", 0.3502, 0, 0.343], ["Au", "4i", 0.37, 0, 0.7302], ["As", "4i", 0.0735, 0, 0.3689], ["As", "4i", 0.2926, 0, 0.9729]], "relaxed_in": "r²SCAN+rVV10", "starting_structure": "a calculated one from the Alexandria database"}, "values": {"plasma_frequency_eV": null, "rms_fermi_velocity_1e5_m_per_s": null, "resistivity_times_mean_free_path_1e-16_ohm_m2": null}, "ground_state": {"method": "r²SCAN+rVV10", "program": "dft", "energy_above_hull_meV_per_atom": 79, "magnetic_order": "none"}, "notes_on_the_results": {"notes": ["BoltzTraP2 interpolated the bands from 16764 irreducible k-points. The sums over the Fermi surface are at 300 K, without spin–orbit coupling. The plasma frequency is Drude's, unscreened. All electrons are taken to have one mean free path λ, which isn't calculated. Correlations that make electrons heavier are left out. The figures below failed a check, so they are only a guide, and aren't given as values.", "The plasma frequency is 2.35 eV along b, 1.94 at 14° from [10−1] and 0.44 along [101], with a root mean square of 1.78. The root-mean-square velocity is 5.65 × 10⁵ m/s. On their own k-mesh, these sums have 0.095 states per eV and atom at the Fermi level.", "The resistivity times λ is 57.3 × 10⁻¹⁶ Ω m² along b, 86.5 at 15° from [10−1] and 1100 along [101], with a harmonic mean of 100. A product of over 999 isn't given as a value, since it is only rough, and the k-mesh's noise can make it far too low.", "These figures aren't settled: between the two densest k-meshes that were used, the lowest, the middle and the highest plasma frequency differ by 0.01, 0.07 and 0.19 eV, and their root mean square by 6%."]}, "run_times": {"this_property": ["r²SCAN+rVV10 single point with band energies, 21 runs (9 atoms, 200 k-points): from 11 s (bands at 112 k-points) to 61 s (bands at 1,990 k-points) on 16 vCPUs (AMD EPYC), summing to 13 min.", "BoltzTraP2, band interpolation and Boltzmann transport, 4 runs (9 atoms, 4 bands): from 5 s (112 irreducible k-points) to 27 s (1,990 irreducible k-points) on 4 vCPUs (AMD EPYC), summing to 43 s.", "BoltzTraP2, band interpolation and Boltzmann transport, 2 runs (9 atoms, 4 bands): 3.0 min (5,612 irreducible k-points) and 19 min (16,764 irreducible k-points) on 32 vCPUs (AMD EPYC).", "Together these used 15 vCPU-hours."]}}